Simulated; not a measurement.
{"formula": "Rb2Pt(CN)4", "space_group": "Imma", "property": "Seebeck coefficient against doping and temperature", "of": {"carriers": "electrons"}, "method": {"name": "Boltzmann equation at a constant relaxation time, on HSE06's bands with spin–orbit coupling, as our own script fitted them to its levels and r²SCAN's", "program": "The DFT code and BoltzTraP2 26.3.1", "known_error": "In our only tests with gaps over 1 eV in r²SCAN, on three oxides and TiCoSb, whose gaps reach 2.2 eV, it fell short of all 14 measured coefficients, typically by a third."}, "notes": ["BoltzTraP2 interpolated the bands from 128 k-points that symmetry leaves distinct, and misses further points near the edges by about 1 meV.", "Each mass is that of one parabolic band with as many electrons and the same conductivity or Seebeck coefficient.", "While one sign of carrier conducts, the coefficient depends on how the relaxation time changes with energy, and not on its length. The second set of values has scattering in proportion to the density of states, which in doped crystals missed measurements by more, nearly always falling short, and sometimes had the wrong sign.", "Doping only moves the Fermi level in the static crystal's bands, which is crude at 10²¹ per cm³. Phonon drag and polarons are left out, and whether the crystal can be so doped or so heated isn't calculated.", "The remaining notes are on the crystal's structure and ground state.", "The gap in r²SCAN is typically 20 to 30% too narrow, by our tests.", "With spin–orbit coupling a gap in r²SCAN is usually too narrow, so it needn't be nearer the real one than the gap without."], "caution": "Some of these results are doubtful; see the notes after them.", "values": {"net_doping_per_cm3": [1e+18, 1e+19, 1e+20, 1e+21], "seebeck_coefficient_microvolt_per_K": {"300 K": [-479, -285, -126, -30], "600 K": [-593, -396, -213, -55], "900 K": [-648, -450, -257, -73]}, "seebeck_coefficient_with_scattering_by_density_of_states_microvolt_per_K": {"300 K": [-413, -221, -64, -56], "600 K": [-520, -324, -150, -82], "900 K": [-600, -403, -222, -99]}, "seebeck_coefficient_by_axis_microvolt_per_K": {"a": {"300 K": [-486, -293, -136, -33], "600 K": [-608, -411, -227, -59], "900 K": [-661, -463, -269, -77]}, "b": {"300 K": [-460, -265, -93, 28], "600 K": [-536, -338, -145, 29], "900 K": [-573, -374, -177, 17]}, "c": {"300 K": [-459, -264, -92, 27], "600 K": [-534, -337, -144, 28], "900 K": [-572, -374, -176, 15]}}, "conductivity_over_relaxation_time_1e18_per_ohm_m_s": {"300 K": [0.042, 0.42, 3.9, 30], "600 K": [0.037, 0.37, 3.6, 29], "900 K": [0.034, 0.34, 3.3, 29]}, "conductivity_over_relaxation_time_by_axis_1e18_per_ohm_m_s": {"a": {"300 K": [0.091, 0.91, 9.0, 85], "600 K": [0.089, 0.89, 8.8, 84], "900 K": [0.087, 0.87, 8.7, 82]}, "b": {"300 K": [0.018, 0.18, 1.5, 2.0], "600 K": [0.012, 0.12, 0.99, 2.0], "900 K": [0.0081, 0.08, 0.69, 1.9]}, "c": {"300 K": [0.016, 0.16, 1.3, 1.8], "600 K": [0.011, 0.11, 0.87, 1.7], "900 K": [0.0071, 0.07, 0.6, 1.7]}}, "fermi_level_above_the_conduction_band_bottom_eV": {"300 K": [-0.08, -0.01, 0.08, 0.28], "600 K": [-0.22, -0.1, 0.04, 0.29], "900 K": [-0.39, -0.21, -0.02, 0.29]}, "conductivity_mass_in_electron_masses": {"300 K": [0.67, 0.67, 0.72, 0.95], "600 K": [0.75, 0.76, 0.79, 0.96], "900 K": [0.83, 0.83, 0.85, 0.98]}, "seebeck_mass_in_electron_masses": {"300 K": [0.89, 0.91, 1.0, 1.0], "600 K": [1.1, 1.1, 1.2, 0.93], "900 K": [1.1, 1.1, 1.1, 0.83]}, "highest_power_factor_over_relaxation_time_1e10_W_per_m_K2_s": {"300 K": 8.0, "600 K": 19, "900 K": 28}, "doping_at_that_power_factor_per_cm3": {"300 K": 4e+20, "600 K": 3e+20, "900 K": 3e+20}, "seebeck_coefficient_at_that_power_factor_microvolt_per_K": {"300 K": -77, "600 K": -138, "900 K": -166}, "with_a_coefficient_of_at_least_100_microvolt_per_K": {"highest_power_factor_over_relaxation_time_1e10_W_per_m_K2_s": {"300 K": 6.8}, "doping_at_that_power_factor_per_cm3": {"300 K": 2e+20}, "seebeck_coefficient_at_that_power_factor_microvolt_per_K": {"300 K": -101}}, "gap_of_these_bands_eV": 3.27}, "structure": {"cell": {"a": 7.435, "b": 11.167, "c": 11.184}, "sites": [["Rb", "4a", 0, 0, 0], ["Rb", "4e", 0, 0.25, 0.7221], ["Pt", "4c", 0.25, 0.25, 0.25], ["C", "8g", 0.25, 0.0727, 0.25], ["C", "8i", 0.2373, 0.25, 0.0733], ["N", "8g", 0.25, 0.5315, 0.25], ["N", "8i", 0.2206, 0.25, 0.9699]], "relaxed_in": "r²SCAN", "starting_structure": "a measured one from the Crystallography Open Database"}, "ground_state": {"method": "r²SCAN", "program": "dft", "energy_above_hull_meV_per_atom": 0, "magnetic_order": "none"}, "notes_on_the_results": {"notes": ["The bands are r²SCAN's, corrected by a fit to HSE06's own levels at 36 k-points. Near the edges the fit misses a point that is left out of it by about 1 meV, on average.", "The bands have a gap of 3.27 eV, against a gap of 2.44 eV in r²SCAN with spin–orbit coupling.", "Within 0.3 eV of their bottom, the conduction bands have minima at the zone-boundary point k = (0, 0, 1) (one valley). Here k is in the reciprocal axes of the conventional cell. Valleys with a barrier of under 15 meV between them count as one.", "The values without an axis are for grains of all orientations side by side. It can conduct under 5% as well along b and along c as it does at best, so the coefficient there is of little use.", "The highest power factor is sought among the dopings of 10¹⁷ to 10²¹ per cm³ that give the coefficient the carriers' own sign, and leave the Fermi level within 0.5 eV of the gap. At 300 K its coefficient is under 100 μV/K in size, so the carriers' own conduction of heat would leave a poor thermoelectric."]}, "run_times": {"this_property": ["r²SCAN+SOC single point with band energies, 5 runs (22 atoms, 3×3×3 k-mesh): from 16 s (bands at 6 k-points) to 53 s (bands at 81 k-points) on 16 vCPUs (AMD EPYC), summing to 2.5 min.", "Gaussian-process model of a hybrid's correction to the bands, 3 runs: 1 s each on 4 vCPUs (AMD EPYC), summing to 3 s.", "HSE06+SOC single point with band energies, 4 runs (22 atoms, 16 k-points, light settings): from 72 s to 1.8 min (both of those: bands at 6 k-points) on 32 vCPUs (AMD EPYC), summing to 5.6 min.", "BoltzTraP2, band interpolation and Boltzmann transport (22 atoms, 5 bands, 128 irreducible k-points): 4 s on 4 vCPUs (AMD EPYC).", "BoltzTraP2, band interpolation and search for valleys (22 atoms, 5 bands, 128 irreducible k-points): 2 s on 4 vCPUs (AMD EPYC).", "Together these used 3.7 vCPU-hours."]}}